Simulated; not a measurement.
{"material": "amorphous SiO₂/largely crystalline HfO₂ with an oxide layer of 50% Ge and 50% In", "family": "dipole layers between amorphous silica and largely crystalline hafnia", "design": {"dopant": "In", "codopant": "Ge", "share": 50}, "added_cations_1e14_per_cm2": {"Ge": 3.63, "In": 3.63}, "method": "Learned potentials made this structure. NEP89 quenched the two films, and PET-MAD relaxed them, and then, with every mass set to 25 u, melted the middle of the stack at 5000 K, held it at 3200 K for 4.5 ps, cooled it to 1400 K in 9 ps and then to 100 K, and relaxed it. r²SCAN at 500 eV (PAW, Γ point, dipole correction) then relaxed it for up to 12 steps, towards 0.12 eV/Å. Atoms tagged 0 stayed where the potentials put them, and those tagged 2 moved as one body. The undoped stacks' and crystalline oxides' values were calculated beforehand in the DFT code, with the same PAW files. A threshold shift is the vacuum step of a blank, which is the same stack with a layer of HfO₂, less this stack's.", "check_against_measurements": "This method missed its check: for six elements, differences between mean shifts were 0.32 V off, where 0.25 was allowed and predicting no change gives 0.44. That supports a large change's direction, and not its size. The other quantities are unchecked. No measured shift was compared for Ge. No measured shift was compared for In.", "limits": "There is no silicon channel, gate metal or fixed charge, and the layer was put at the interface by hand. The potentials have no explicit long-range electrostatics. PET-MAD's energies favour large dipoles more than r²SCAN's do, so it probably exaggerates differences between layers. The slab's free faces can set its gap. The melt's height is fixed by an assumed volume for each oxide, which the added thickness mostly repeats.", "note": "This is one small glass. Its step scatters from glass to glass by 0.6 to 1.2 V, depending on the layer, so only the mean of many is a prediction. A state's shares are as the DFT code divides it among the atoms, and another division would give other shares.", "zero_of_the_shifts": "The blank only adds HfO₂ to HfO₂, which should shift nothing, yet its vacuum step lies 0.26 ± 0.05 V from that of the stack with no layer, for an unknown cause. So the zero of these shifts is unsure by about that much, and those from the blank were mostly more negative than the measured ones. This layer's mean shift is negative from the blank and positive from the stack with no layer, so the calculation doesn't show which way it moves a threshold.", "threshold_shift_of_all_cells_V": {"mean": -0.031, "standard_error": 0.067, "cells": 126, "mean_from_the_stack_with_no_layer": 0.234}, "r2SCAN": {"vacuum_step_hafnia_less_silica_eV": -1.497, "slab_gap_eV": 3.34, "highest_filled_state_shares": {"Si": 0.02, "O": 0.95, "Hf": 0.02, "Ge": 0.0, "In": 0.01}, "lowest_empty_state_shares": {"Si": 0.02, "O": 0.56, "Hf": 0.05, "Ge": 0.08, "In": 0.29}, "threshold_shift_V": -0.031, "largest_force_left_eV_per_angstrom": 0.273, "dopants": {"Ge": {"effective_coordination_number": 4.16, "oxygen_bond_angstrom": 1.766, "share_of_its_oxygens_on_Si": 0.33, "share_of_its_oxygens_on_Hf": 0.33}, "In": {"effective_coordination_number": 4.2, "oxygen_bond_angstrom": 2.08, "share_of_its_oxygens_on_Si": 0.36, "share_of_its_oxygens_on_Hf": 0.29}}, "Si_O_Si_bridges": 42, "oxygens_on_one_Si": 12, "O_O_bonds": 0}, "structure_from_the_learned_potentials": {"cell_angstrom": [10.5, 10.5, 29.0], "elements": "Si O O O O O O O O O Si O Si O O Si Si Si O O O O Si O O O O O Si O O Si O O O Si Si O O O O O O O O Si O Si O O Si Si Si O Si Si Si Si O O Si O O Si O O O Si O O Si O O O Hf Hf Hf O O Hf Hf O O O O Hf O O O Hf O O Hf O O O Hf O O Hf Hf Hf O Hf O O O O Hf O Hf O O O Hf Hf O O O O Hf O Hf O Hf O O O O Hf O O O O O O O Hf O O O O Hf Hf O O O Ge O O In O O Ge Ge O O In In O Ge O O O O In", "tags": "1011111110001011000010010010010011111100010010001011111110001100110001112112111111112222111212121212212112212222211121222121221212221121112112221111111111111111111111", "positions_angstrom": [[3.854, 3.443, 14.308], [1.604, 3.578, 8.589], [9.118, 1.666, 9.394], [10.441, 3.412, 10.696], [2.519, 3.134, 15.185], [8.126, 9.853, 9.983], [7.868, 2.925, 11.265], [6.027, 4.716, 10.222], [5.624, 9.386, 10.444], [5.848, 6.997, 8.952], [1.526, 3.075, 7.056], [8.261, 9.441, 5.325], [9.305, 2.296, 10.853], [1.726, 1.472, 6.991], [10.039, 7.32, 11.47], [2.32, 6.675, 10.781], [8.939, 3.014, 5.971], [4.393, 4.19, 6.998], [9.164, 0.213, 7.448], [5.529, 4.785, 5.94], [4.318, 1.122, 10.645], [5.599, 0.946, 6.154], [9.341, 0.075, 5.831], [0.335, 9.508, 12.974], [7.541, 5.536, 7.51], [2.897, 3.779, 6.393], [5.179, 7.914, 13.846], [0.413, 10.182, 5.569], [8.28, 0.438, 8.769], [2.111, 7.389, 12.238], [4.138, 5.215, 8.231], [7.196, 8.347, 5.957], [1.54, 5.298, 10.673], [7.003, 10.354, 12.507], [0.563, 9.917, 10.308], [0.597, 0.098, 11.801], [1.64, 9.114, 9.389], [6.168, 4.219, 12.811], [1.435, 9.415, 7.809], [3.192, 10.084, 5.92], [8.231, 4.339, 5.268], [9.874, 1.171, 11.883], [5.116, 2.912, 7.694], [6.744, 0.899, 8.484], [8.523, 6.781, 9.543], [7.1, 5.345, 5.95], [7.702, 2.66, 6.995], [7.386, 6.855, 8.453], [3.04, 9.505, 10.072], [7.171, 6.848, 5.27], [1.413, 3.796, 10.181], [4.963, 5.763, 9.531], [3.258, 1.789, 11.713], [8.133, 5.462, 11.749], [4.434, 10.226, 9.784], [8.563, 6.881, 11.14], [7.059, 9.459, 11.165], [1.708, 10.411, 6.552], [7.702, 8.119, 7.487], [9.097, 1.572, 5.18], [7.028, 4.29, 11.474], [10.293, 9.182, 16.433], [4.488, 10.1, 8.15], [6.295, 1.896, 7.292], [1.652, 7.516, 9.559], [2.04, 0.783, 12.09], [5.653, 8.899, 5.975], [4.717, 10.113, 6.54], [10.487, 3.394, 6.482], [2.61, 3.022, 10.918], [1.238, 9.164, 17.149], [3.925, 6.369, 10.616], [4.718, 5.926, 23.82], [3.555, 6.034, 19.631], [4.958, 5.82, 18.227], [6.157, 9.43, 22.294], [0.831, 3.702, 15.912], [4.271, 6.321, 16.499], [1.318, 9.41, 20.287], [7.752, 0.736, 19.682], [2.357, 7.716, 19.762], [6.375, 4.245, 17.807], [6.318, 2.599, 20.133], [10.391, 2.034, 16.682], [2.277, 5.928, 23.769], [0.907, 2.429, 22.288], [9.969, 9.428, 23.82], [5.042, 0.679, 22.002], [6.357, 5.852, 20.013], [5.01, 2.429, 18.58], [1.095, 5.866, 20.07], [10.291, 7.679, 22.006], [5.478, 9.714, 18.091], [5.044, 7.678, 22.007], [2.306, 8.995, 15.977], [10.293, 4.179, 22.004], [10.231, 2.34, 18.733], [2.277, 2.429, 23.762], [5.408, 9.587, 16.079], [8.823, 4.177, 23.397], [6.16, 2.428, 22.298], [7.761, 4.249, 19.725], [9.969, 5.928, 23.82], [7.546, 7.56, 19.422], [8.792, 2.506, 20.144], [5.043, 4.177, 22.006], [2.318, 0.676, 21.806], [9.984, 3.074, 14.465], [0.908, 5.929, 22.294], [2.277, 9.432, 23.767], [3.57, 4.176, 23.394], [7.528, 2.431, 23.776], [7.571, 4.174, 21.813], [7.923, 8.358, 15.354], [2.496, 4.109, 19.645], [10.28, 5.848, 18.409], [7.57, 0.684, 21.813], [3.734, 4.974, 13.853], [7.57, 7.678, 21.812], [4.718, 9.428, 23.818], [3.571, 0.677, 23.392], [8.376, 0.351, 15.384], [6.157, 5.927, 22.296], [10.481, 5.456, 16.355], [3.572, 7.677, 23.396], [7.527, 9.432, 23.767], [6.589, 9.468, 20.127], [2.32, 4.18, 21.808], [3.602, 2.351, 20.003], [8.822, 7.678, 23.396], [9.971, 2.427, 23.817], [10.291, 0.678, 22.002], [3.87, 4.028, 18.141], [1.167, 2.323, 20.109], [4.718, 2.426, 23.82], [7.06, 5.507, 15.234], [9.438, 0.537, 18.75], [2.587, 0.443, 19.612], [7.528, 5.929, 23.769], [1.193, 7.742, 18.081], [5.875, 7.645, 18.272], [2.32, 7.678, 21.812], [0.908, 9.428, 22.292], [8.823, 0.678, 23.397], [7.723, 2.762, 16.133], [1.499, 0.031, 17.988], [8.739, 7.013, 17.72], [9.085, 1.962, 15.443], [7.447, 7.945, 11.675], [1.196, 3.978, 18.056], [6.553, 9.502, 14.266], [9.182, 4.101, 18.297], [5.117, 3.244, 15.405], [8.621, 9.478, 16.549], [6.573, 4.009, 15.995], [7.718, 9.372, 18.038], [3.944, 2.319, 13.1], [5.496, 5.937, 13.614], [3.984, 8.062, 15.54], [6.506, 1.039, 18.136], [0.492, 7.767, 12.855], [8.875, 6.003, 19.96], [10.47, 6.867, 14.19], [3.749, 9.112, 19.312], [4.053, 0.738, 18.13], [8.939, 6.554, 15.51]]}, "structure_after_r2SCAN": {"cell_angstrom": [10.5, 10.5, 29.0], "elements": "Si O O O O O O O O O Si O Si O O Si Si Si O O O O Si O O O O O Si O O Si O O O Si Si O O O O O O O O Si O Si O O Si Si Si O Si Si Si Si O O Si O O Si O O O Si O O Si O O O Hf Hf Hf O O Hf Hf O O O O Hf O O O Hf O O Hf O O O Hf O O Hf Hf Hf O Hf O O O O Hf O Hf O O O Hf Hf O O O O Hf O Hf O Hf O O O O Hf O O O O O O O Hf O O O O Hf Hf O O O Ge O O In O O Ge Ge O O In In O Ge O O O O In", "tags": "1011111110001011000010010010010011111100010010001011111110001100110001112112111111112222111212121212212112212222211121222121221212221121112112221111111111111111111111", "positions_angstrom": [[3.75, 3.386, 14.159], [1.604, 3.578, 8.589], [9.156, 1.649, 9.372], [10.527, 3.319, 10.736], [2.346, 3.106, 14.921], [8.101, 9.857, 9.982], [7.921, 2.942, 11.176], [6.023, 4.715, 10.219], [5.601, 9.32, 10.415], [5.848, 6.997, 8.952], [1.526, 3.075, 7.056], [8.261, 9.441, 5.325], [9.341, 2.262, 10.835], [1.726, 1.472, 6.991], [10.013, 7.324, 11.466], [2.318, 6.652, 10.792], [8.939, 3.014, 5.971], [4.393, 4.19, 6.998], [9.164, 0.213, 7.448], [5.529, 4.785, 5.94], [4.324, 1.089, 10.58], [5.599, 0.946, 6.154], [9.341, 0.075, 5.831], [0.386, 9.502, 12.96], [7.541, 5.536, 7.51], [2.897, 3.779, 6.393], [5.059, 7.74, 13.625], [0.413, 10.182, 5.569], [8.28, 0.438, 8.769], [2.101, 7.363, 12.254], [4.138, 5.215, 8.231], [7.196, 8.347, 5.957], [1.515, 5.286, 10.695], [6.882, 10.346, 12.485], [0.526, 9.858, 10.283], [0.572, 0.07, 11.756], [1.626, 9.079, 9.377], [6.184, 4.032, 12.774], [1.435, 9.415, 7.809], [3.192, 10.084, 5.92], [8.231, 4.339, 5.268], [9.812, 1.094, 11.86], [5.116, 2.912, 7.694], [6.744, 0.899, 8.484], [8.494, 6.744, 9.569], [7.1, 5.345, 5.95], [7.702, 2.66, 6.995], [7.386, 6.855, 8.453], [3.02, 9.475, 10.067], [7.171, 6.848, 5.27], [1.45, 3.789, 10.179], [4.963, 5.762, 9.525], [3.257, 1.769, 11.614], [8.046, 5.486, 11.81], [4.422, 10.177, 9.769], [8.531, 6.878, 11.164], [7.021, 9.46, 11.15], [1.708, 10.411, 6.552], [7.702, 8.119, 7.487], [9.097, 1.572, 5.18], [7.031, 4.247, 11.448], [9.95, 8.787, 16.272], [4.488, 10.1, 8.15], [6.295, 1.896, 7.292], [1.653, 7.483, 9.56], [1.989, 0.818, 11.953], [5.653, 8.899, 5.975], [4.717, 10.113, 6.54], [10.487, 3.394, 6.482], [2.706, 3.059, 10.849], [0.949, 8.819, 16.871], [3.919, 6.349, 10.616], [4.41, 5.521, 23.532], [3.272, 5.658, 19.387], [4.657, 5.485, 17.96], [5.848, 9.024, 22.005], [0.619, 3.6, 15.585], [3.835, 6.158, 16.372], [0.982, 9.022, 19.995], [7.399, 0.348, 19.332], [2.074, 7.348, 19.478], [6.166, 3.942, 17.602], [6.05, 2.139, 19.834], [10.274, 1.854, 16.254], [1.968, 5.523, 23.48], [0.598, 2.023, 22.0], [9.66, 9.023, 23.532], [4.734, 0.274, 21.714], [6.055, 5.445, 19.771], [4.694, 2.054, 18.285], [0.811, 5.494, 19.813], [9.983, 7.274, 21.717], [5.131, 9.309, 17.846], [4.735, 7.272, 21.718], [1.972, 8.702, 15.658], [9.984, 3.774, 21.716], [9.988, 2.011, 18.303], [1.968, 2.024, 23.473], [5.012, 9.297, 15.865], [8.514, 3.772, 23.109], [5.851, 2.023, 22.01], [7.481, 3.845, 19.454], [9.66, 5.523, 23.531], [7.243, 7.186, 19.224], [8.554, 2.014, 19.751], [4.734, 3.772, 21.717], [2.01, 0.271, 21.518], [9.795, 2.996, 14.111], [0.599, 5.524, 22.006], [1.968, 9.027, 23.478], [3.262, 3.771, 23.106], [7.219, 2.026, 23.488], [7.262, 3.769, 21.525], [7.601, 8.34, 15.416], [2.226, 3.758, 19.362], [9.979, 5.495, 18.208], [7.262, 0.278, 21.525], [3.701, 4.91, 13.669], [7.261, 7.273, 21.524], [4.409, 9.022, 23.529], [3.262, 0.271, 23.103], [8.277, 0.191, 15.069], [5.848, 5.522, 22.007], [10.154, 5.243, 16.149], [3.263, 7.272, 23.107], [7.219, 9.026, 23.478], [6.189, 9.127, 19.902], [2.012, 3.775, 21.519], [3.316, 2.011, 19.742], [8.513, 7.272, 23.108], [9.662, 2.022, 23.529], [9.983, 0.272, 21.714], [3.602, 3.679, 17.872], [0.859, 1.898, 19.765], [4.409, 2.021, 23.532], [6.889, 5.416, 15.177], [8.917, 0.344, 17.884], [2.254, 0.099, 19.346], [7.219, 5.524, 23.48], [0.958, 7.398, 17.79], [5.613, 7.276, 18.05], [2.011, 7.273, 21.523], [0.599, 9.023, 22.004], [8.514, 0.273, 23.108], [7.573, 2.552, 15.833], [1.127, -0.294, 17.728], [8.484, 6.723, 17.626], [8.929, 1.815, 15.045], [7.439, 7.964, 11.689], [0.924, 3.666, 17.773], [6.331, 9.378, 14.168], [8.922, 3.741, 18.032], [4.943, 3.142, 15.298], [8.43, 9.579, 16.545], [6.465, 3.838, 15.799], [7.446, 9.046, 17.98], [3.928, 2.226, 13.012], [5.511, 5.8, 13.458], [3.648, 7.765, 15.157], [6.155, 0.652, 17.804], [0.476, 7.759, 12.848], [8.575, 5.562, 19.765], [10.389, 6.838, 14.14], [3.431, 8.749, 19.052], [3.707, 0.378, 17.892], [8.806, 6.674, 15.451]]}, "run_times": ["melt and quench of 2 cells with the learned potential PET-MAD, 64 runs (166 atoms): 2,093 to 8,731 s each on 4 vCPUs (AMD EPYC, Intel Xeon).", "r²SCAN relaxation, 128 runs (166 atoms): 123 to 1,197 s each on 16 vCPUs (AMD EPYC, Intel Xeon).", "HSE06 single point, 4 runs (166 atoms): 577 to 977 s each on 16 vCPUs (AMD EPYC, Intel Xeon)."]}